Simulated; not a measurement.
{"formula": "Sr6HoSc(BO3)6", "space_group": "R-3", "property": "Bader charges", "method": {"name": "r²SCAN, with Bader's analysis of the density", "program": "our DFT code", "known_error": "In our tests on ten compounds of lanthanides with 4f in the core, our DFT code's charge on the lanthanide was 0.03 to 0.08 e higher than VASP's, and no other element's differed by more."}, "notes": ["A Bader charge is not an oxidation state: in a salt it's usually smaller, and in an alloy it also counts how the atoms share the space.", "Our own script averages the atoms' charges, and gives any maximum of the density on a bond between two like atoms of a non-metal or metalloid to those atoms.", "The remaining notes are on the crystal's structure and ground state.", "Ho is calculated as trivalent, with its 4f electrons held in the core, so their moment and levels are left out. Its PAW file is pslibrary's, regenerated with an added f projector that was set by agreement with VASP.", "The gap in r²SCAN is usually too narrow, but the 4f levels that are left out, above all Pr's and Tb's, can really lie inside a wide gap, and make the real one narrower still."], "structure": {"cell": {"a": 12.239, "c": 9.258}, "sites": [["Sr", "18f", 0.0425, 0.4698, 0.3092], ["Ho", "3a", 0, 0, 0], ["Sc", "3b", 0, 0, 0.5], ["B", "18f", 0.0574, 0.1965, 0.2379], ["O", "18f", 0.003, 0.2631, 0.1893], ["O", "18f", 0.0375, 0.8744, 0.1462], ["O", "18f", 0.0499, 0.164, 0.3825]], "relaxed_in": "r²SCAN", "starting_structure": "a calculated one from the Open Quantum Materials Database"}, "values": {"mean_charges_e": {"Sr": 1.66, "Ho": 2.26, "Sc": 2.13, "B": 2.39, "O": -1.59}, "mean_basin_volumes_Å3": {"Sr": 16.4, "Ho": 13.0, "Sc": 8.1, "B": 1.5, "O": 15.1}}, "ground_state": {"method": "r²SCAN", "program": "our DFT code", "energy_above_hull_meV_per_atom": 0, "magnetic_order_without_4f_moments": "none"}, "run_times": {"this_property": ["Our DFT code, r²SCAN single point with Bader charges (32 atoms, 100 k-points): 19 s on 16 vCPUs (AMD EPYC)."]}}